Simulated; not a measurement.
{"formula": "CeRu2Ge2", "space_group": "I4/mmm", "property": "plasma frequency and Fermi velocity", "method": {"name": "r²SCAN", "program": "The DFT code and BoltzTraP2 26.3.1", "known_error": "In our tests on 28 metals, its plasma frequencies missed the measured ones by 13% in the median and were mostly too high, most of all in the magnets Fe and FeSn, at 1.7 and 2.6 times the measured."}, "notes": ["BoltzTraP2 interpolated the bands from 210 irreducible k-points. The sums over the Fermi surface are at 300 K, without spin–orbit coupling. The plasma frequency is Drude's, unscreened. All electrons are taken to have one mean free path λ, which isn't calculated. Correlations that make electrons heavier are left out.", "These are the figures of the magnetic order that is given, and can change much with that order.", "Where Ce's 4f states lie at the Fermi level, their correlation can make the real velocity and plasma frequency far lower.", "The remaining notes are on the crystal's structure and ground state.", "r²SCAN leaves the 4f electron of trivalent Ce at the Fermi level, which can make an insulator a metal. A partly filled 4f shell has several states in r²SCAN, and a calculation can end in one that is up to 0.1 eV per atom above the lowest.", "r²SCAN can give a metal moments that are too large, or that the real one lacks, and can choose the wrong order."], "structure": {"cell": {"a": 4.283, "c": 9.952}, "sites": [["Ce", "2a", 0, 0, 0], ["Ru", "4d", 0, 0.5, 0.25], ["Ge", "4e", 0, 0, 0.3662]], "relaxed_in": "r²SCAN", "starting_structure": "a calculated one from the Materials Project"}, "values": {"plasma_frequency_eV": 3.35, "rms_fermi_velocity_1e5_m_per_s": 3.75, "resistivity_times_mean_free_path_1e-16_ohm_m2": 18.0, "lowest_plasma_frequency_eV": 2.49, "highest_plasma_frequency_eV": 4.61, "resistivity_times_mean_free_path_along_best_axis_1e-16_ohm_m2": 9.66, "resistivity_times_mean_free_path_along_worst_axis_1e-16_ohm_m2": 31.8, "spin_polarisation_of_current_percent": -29}, "ground_state": {"method": "r²SCAN", "program": "dft", "energy_above_hull_meV_per_atom": 0, "magnetic_order": "ferromagnetic"}, "notes_on_the_results": {"notes": ["The plasma frequency is 2.49 eV in the ab plane and 4.61 along c, with a root mean square of 3.35.", "The resistivity times λ is 31.8 × 10⁻¹⁶ Ω m² in the ab plane and 9.66 along c, with a harmonic mean of 18.0.", "The mean plasma frequency is 2.00 eV for the majority spin and 2.68 eV for the minority spin, which add in squares. In these sums the two spins have 0.36 and 0.20 states per eV and atom, with root-mean-square velocities of 2.78 and 5.06 × 10⁵ m/s. With one relaxation time, the current's spin polarisation is 29%, in favour of the minority spin."]}, "run_times": {"this_property": ["r²SCAN single point with band energies (5 atoms, 1,024 k-points, bands at 89 k-points, spin-polarised): 58 s on 4 vCPUs (AMD EPYC).", "r²SCAN single point with band energies, 2 runs (5 atoms, 1,024 k-points, spin-polarised): 38 s (bands at 320 k-points) and 40 s (bands at 210 k-points) on 16 vCPUs (AMD EPYC).", "BoltzTraP2, band interpolation and Boltzmann transport, 2 runs (5 atoms, 13 bands): 8 s (89 irreducible k-points) and 8 s (210 irreducible k-points) on 4 vCPUs (Intel Xeon).", "Together these used 26 vCPU-minutes."]}}